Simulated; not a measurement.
{"material": "amorphous SiO₂/largely crystalline HfO₂ with an oxide layer of 50% Yb and 50% Zr, at 3.6×10¹⁴ cations/cm²", "family": "thinner and thicker dipole layers between amorphous silica and largely crystalline hafnia", "design": {"dopant": "Zr", "codopant": "Yb", "share": 50, "cations": 4}, "added_cations_1e14_per_cm2": {"Yb": 1.81, "Zr": 1.81}, "method": "Learned potentials made this structure. NEP89 quenched the two films, and PET-MAD relaxed them, and then, with every mass set to 25 u, melted the middle of the stack at 5000 K, held it at 3200 K for 4.5 ps, cooled it to 1400 K in 9 ps and then to 100 K, and relaxed it. r²SCAN in VASP at 420 eV (PAW, Γ point, dipole correction) then relaxed it for up to 12 steps, towards 0.12 eV/Å. Atoms tagged 0 stayed where the potentials put them, and those tagged 2 moved as one body. A threshold shift is the vacuum step of a blank, which is the same stack with a layer of HfO₂, less this stack's. The learned potential is poor for open 4f shells, so it melted Lu in place of Yb, and only the DFT relaxation tells the two apart. There Yb is trivalent, with its 4f electrons held in the core, so their levels are left out of the gap. Our DFT code has no PAW file of Eu, Gd or Yb with 4f in the core, so VASP calculated these cells. The undoped ones are our DFT code's. The blank's layer has as many cations as this one. What HSE06 adds to the blank is taken from a blank with eight. No cell was tested for whether bonds still join the silica to the hafnia.", "check_against_measurements": "At this dose the method failed its check. With La, Al and Y, mean shifts from the blank were 0.165 V off, where predicting no shift gives 0.166, though the three came out in the measured order. From the stack with no layer, which wasn't the check's zero, they were 0.05 V off. The measured values were interpolated or scaled from other doses, and the other elements and quantities are unchecked at this one. No measured shift was compared for Yb. No measured shift was compared for Zr.", "limits": "There is no silicon channel, gate metal or fixed charge, and the layer was put at the interface by hand. The potentials have no explicit long-range electrostatics. PET-MAD's energies favour large dipoles more than r²SCAN's do, so it probably exaggerates differences between layers. The slab's free faces can set its gap. The melt's height is fixed by an assumed volume for each oxide, which the added thickness mostly repeats.", "note": "This is one small glass. Its step scatters from glass to glass by 0.6 to 1.2 V, depending on the layer, so only the mean of many is a prediction. A state's shares are of its weight inside VASP's PAW spheres, and another division would give other shares.", "zero_of_the_shifts": "The blank only adds HfO₂ to HfO₂, which should shift nothing, yet its vacuum step lies 0.21 ± 0.05 V from that of the stack with no layer, for an unknown cause. So the zero of these shifts is unsure by about that much, and those from the blank were mostly more negative than the measured ones. This layer's mean shift is negative from the blank and positive from the stack with no layer, so the calculation doesn't show which way it moves a threshold.", "threshold_shift_of_all_cells_V": {"mean": -0.121, "standard_error": 0.069, "cells": 128, "mean_from_the_stack_with_no_layer": 0.092}, "r2SCAN": {"vacuum_step_hafnia_less_silica_eV": -2.254, "slab_gap_eV": 3.675, "highest_filled_state_shares": {"O": 0.91, "Si": 0.01, "Hf": 0.03, "Yb": 0.06, "Zr": 0.0}, "lowest_empty_state_shares": {"O": 0.13, "Si": 0.0, "Hf": 0.8, "Yb": 0.01, "Zr": 0.06}, "threshold_shift_V": 1.929, "largest_force_left_eV_per_angstrom": 0.742, "dopants": {"Yb": {"effective_coordination_number": 5.22, "oxygen_bond_angstrom": 2.195, "share_of_its_oxygens_on_Si": 0.5, "share_of_its_oxygens_on_Hf": 0.58}, "Zr": {"effective_coordination_number": 5.43, "oxygen_bond_angstrom": 2.083, "share_of_its_oxygens_on_Si": 0.27, "share_of_its_oxygens_on_Hf": 0.64}}, "Si_O_Si_bridges": 41, "oxygens_on_one_Si": 14, "O_O_bonds": 0}, "structure_from_the_learned_potentials": {"cell_angstrom": [10.5, 10.5, 28.0], "elements": "O Si O O O O Si O O O Si O O O Si O O Si O Si O Si O O O Si O Si Si O Si Si O O O O Si O O O O O Si O O O O O Si Si Si Si O O O O O O O O Si O O Si Si Si O O Si O Si O Hf O O O Hf Hf Hf O O O Hf Hf O O O Hf Hf O O Hf O O O O Hf O O Hf Hf Hf O O O O O O Hf O Hf O O O O O Hf O Hf Hf O Hf O Hf O O O O O O Hf O Hf O O O O O Hf Hf O O O O O Yb O O Zr O O O O Zr Yb", "tags": "10101111011001011011101010001011110111000010000100101010010000010110110022222221112212211212111112211222112221112121212121212121221122121211121111111111111", "positions_angstrom": [[9.48, 7.967, 17.111], [9.276, 6.598, 8.946], [4.539, 9.122, 11.549], [2.996, 5.014, 5.229], [7.345, 2.123, 11.324], [7.968, 7.909, 12.228], [2.678, 4.733, 16.135], [1.312, 8.845, 15.644], [1.563, 6.036, 6.96], [8.876, 6.237, 10.456], [4.421, 8.054, 12.769], [9.256, 2.443, 7.514], [2.486, 1.594, 8.954], [9.605, 9.905, 11.546], [8.118, 1.306, 7.403], [7.19, 10.001, 10.816], [3.84, 4.588, 12.27], [5.619, 5.34, 8.5], [5.218, 0.921, 10.213], [4.09, 10.324, 10.515], [2.708, 5.965, 15.15], [3.418, 9.474, 7.484], [2.44, 2.47, 13.168], [8.483, 7.932, 8.428], [1.157, 0.139, 12.913], [4.455, 5.193, 5.932], [5.246, 6.572, 5.57], [1.819, 4.564, 6.297], [2.578, 0.892, 12.911], [4.248, 5.209, 7.59], [10.442, 0.702, 11.99], [1.388, 2.497, 9.783], [1.349, 4.838, 12.905], [0.003, 7.287, 12.395], [0.328, 7.123, 8.893], [5.175, 6.734, 12.283], [8.121, 9.487, 12.031], [2.174, 3.484, 10.759], [0.644, 3.569, 8.801], [4.739, 2.2, 7.647], [10.146, 8.079, 6.519], [4.772, 8.794, 6.908], [9.039, 6.676, 12.033], [6.522, 4.073, 7.981], [7.016, 1.912, 6.369], [3.622, 9.763, 9.086], [6.17, 6.789, 8.028], [3.026, 0.643, 11.384], [5.922, 2.996, 6.89], [5.887, 7.631, 6.655], [6.812, 0.984, 10.296], [8.675, 8.676, 7.003], [2.879, 7.893, 13.368], [8.685, 10.321, 7.051], [0.392, 1.546, 10.661], [0.257, 4.085, 6.194], [2.465, 3.141, 6.818], [8.736, 5.462, 13.012], [2.119, 8.528, 7.337], [7.323, 1.287, 8.818], [10.026, 3.853, 7.647], [3.101, 0.407, 6.75], [5.366, 3.873, 5.63], [5.179, 5.236, 11.691], [0.922, 7.451, 7.399], [6.602, 2.786, 12.631], [6.371, 4.344, 12.283], [9.201, 5.213, 8.048], [2.432, 3.829, 12.296], [5.307, 5.298, 10.072], [3.167, 1.871, 7.498], [7.318, 8.254, 6.165], [9.939, 2.576, 21.241], [8.584, 9.58, 22.701], [3.334, 6.075, 22.711], [8.584, 6.075, 22.703], [9.952, 6.074, 21.234], [7.282, 4.323, 22.34], [9.952, 9.577, 21.232], [7.058, 5.875, 18.638], [3.979, 0.006, 16.681], [2.003, 9.715, 18.9], [2.037, 7.825, 22.341], [7.289, 7.826, 22.332], [7.2, 9.792, 18.715], [8.526, 0.84, 20.751], [6.134, 2.578, 22.769], [0.476, 2.548, 17.041], [8.404, 0.95, 18.616], [3.276, 4.318, 20.76], [9.751, 2.718, 15.413], [2.029, 0.828, 22.348], [6.958, 5.226, 15.94], [4.528, 9.591, 19.062], [5.091, 8.653, 14.151], [9.616, 4.414, 17.197], [3.19, 8.992, 15.262], [0.882, 2.576, 22.771], [5.805, 4.323, 20.956], [3.066, 0.86, 18.459], [3.371, 4.109, 18.734], [4.7, 6.076, 21.239], [0.556, 4.323, 20.958], [6.144, 6.081, 22.761], [5.306, 1.908, 12.944], [1.876, 5.13, 17.58], [3.288, 7.828, 20.757], [5.804, 0.83, 20.956], [4.687, 2.577, 21.248], [9.791, 2.513, 19.034], [3.201, 7.967, 18.689], [4.203, 7.902, 16.85], [6.145, 9.574, 22.762], [9.696, 9.573, 19.121], [5.814, 7.827, 20.945], [6.741, 7.875, 17.13], [7.282, 0.828, 22.34], [1.993, 2.666, 18.59], [4.699, 9.577, 21.24], [0.487, 9.504, 17.461], [3.325, 2.579, 22.729], [0.118, 6.238, 17.237], [8.526, 4.317, 20.752], [5.746, 6.088, 17.1], [0.892, 6.079, 22.765], [10.421, 6.044, 15.244], [3.333, 9.579, 22.713], [4.26, 6.112, 19.04], [0.556, 0.83, 20.957], [3.274, 0.839, 20.762], [1.21, 6.561, 13.762], [1.408, 7.605, 17.976], [2.031, 4.323, 22.347], [8.576, 2.578, 22.72], [9.456, 0.616, 16.888], [0.566, 7.826, 20.948], [4.194, 4.555, 16.826], [8.539, 7.828, 20.747], [8.299, 4.236, 18.672], [8.217, 7.881, 18.634], [6.762, 0.351, 15.947], [0.892, 9.573, 22.764], [9.606, 6.169, 19.094], [4.463, 2.48, 19.089], [7.301, 2.572, 18.305], [5.659, 0.259, 14.113], [1.931, 3.348, 15.842], [1.47, 0.792, 17.069], [8.657, 1.201, 14.776], [7.671, 10.24, 13.428], [7.465, 2.724, 14.057], [9.608, 1.529, 13.075], [3.428, 0.168, 14.085], [5.778, 9.633, 17.273], [8.672, 4.586, 14.842]]}, "structure_after_r2SCAN": {"cell_angstrom": [10.5, 10.5, 28.0], "elements": "O Si O O O O Si O O O Si O O O Si O O Si O Si O Si O O O Si O Si Si O Si Si O O O O Si O O O O O Si O O O O O Si Si Si Si O O O O O O O O Si O O Si Si Si O O Si O Si O Hf O O O Hf Hf Hf O O O Hf Hf O O O Hf Hf O O Hf O O O O Hf O O Hf Hf Hf O O O O O O Hf O Hf O O O O O Hf O Hf Hf O Hf O Hf O O O O O O Hf O Hf O O O O O Hf Hf O O O O O Yb O O Zr O O O O Zr Yb", "tags": "10101111011001011011101010001011110111000010000100101010010000010110110022222221112212211212111112211222112221112121212121212121221122121211121111111111111", "positions_angstrom": [[9.903, 8.155, 16.947], [9.276, 6.598, 8.946], [4.74, 9.168, 11.402], [2.996, 5.014, 5.229], [7.438, 2.168, 11.32], [8.034, 7.996, 12.291], [3.077, 5.148, 16.044], [1.609, 8.992, 15.481], [1.563, 6.036, 6.96], [8.844, 6.271, 10.461], [4.627, 8.124, 12.602], [9.256, 2.443, 7.514], [2.486, 1.594, 8.954], [9.641, 9.926, 11.553], [8.118, 1.306, 7.403], [7.211, 10.063, 10.84], [3.989, 4.511, 12.341], [5.619, 5.34, 8.5], [5.238, 1.037, 10.225], [4.155, 10.376, 10.465], [2.926, 6.513, 15.197], [3.418, 9.474, 7.484], [2.508, 2.432, 13.169], [8.483, 7.932, 8.428], [1.186, 0.132, 12.915], [4.455, 5.193, 5.932], [5.246, 6.572, 5.57], [1.819, 4.564, 6.297], [2.626, 0.843, 12.909], [4.248, 5.209, 7.59], [10.514, 0.712, 11.941], [1.422, 2.528, 9.78], [1.561, 4.912, 12.974], [0.087, 7.291, 12.252], [0.328, 7.123, 8.893], [5.275, 6.736, 12.186], [8.147, 9.578, 12.058], [2.195, 3.507, 10.789], [0.644, 3.569, 8.801], [4.739, 2.2, 7.647], [10.146, 8.079, 6.519], [4.772, 8.794, 6.908], [9.06, 6.744, 12.016], [6.522, 4.073, 7.981], [7.016, 1.912, 6.369], [3.622, 9.763, 9.086], [6.17, 6.789, 8.028], [3.066, 0.6, 11.384], [5.922, 2.996, 6.89], [5.887, 7.631, 6.655], [6.839, 1.043, 10.311], [8.675, 8.676, 7.003], [3.063, 7.974, 13.152], [8.685, 10.321, 7.051], [0.449, 1.529, 10.611], [0.257, 4.085, 6.194], [2.465, 3.141, 6.818], [8.782, 5.571, 13.05], [2.119, 8.528, 7.337], [7.323, 1.287, 8.818], [10.026, 3.853, 7.647], [3.101, 0.407, 6.75], [5.366, 3.873, 5.63], [5.261, 5.215, 11.668], [0.922, 7.451, 7.399], [6.79, 2.882, 12.647], [6.53, 4.414, 12.218], [9.201, 5.213, 8.048], [2.544, 3.811, 12.322], [5.272, 5.25, 10.054], [3.167, 1.871, 7.498], [7.318, 8.254, 6.165], [10.412, 2.761, 21.019], [9.057, 9.765, 22.48], [3.806, 6.261, 22.489], [9.056, 6.26, 22.481], [10.424, 6.26, 21.012], [7.755, 4.508, 22.118], [10.424, 9.762, 21.011], [7.495, 6.181, 18.75], [4.463, 0.137, 16.434], [2.47, 9.94, 18.651], [2.51, 8.011, 22.119], [7.762, 8.012, 22.111], [7.651, 9.945, 18.541], [8.998, 1.025, 20.529], [6.607, 2.763, 22.547], [0.903, 2.789, 16.836], [8.847, 1.131, 18.431], [3.748, 4.503, 20.538], [10.095, 2.812, 15.299], [2.502, 1.013, 22.126], [7.613, 5.058, 16.509], [4.964, 9.769, 18.874], [5.305, 8.717, 13.989], [10.219, 4.583, 17.061], [3.48, 8.803, 15.113], [1.354, 2.761, 22.549], [6.277, 4.509, 20.734], [3.524, 1.054, 18.171], [3.828, 4.272, 18.533], [5.172, 6.261, 21.017], [1.028, 4.509, 20.736], [6.616, 6.266, 22.539], [5.49, 2.033, 13.049], [2.376, 5.446, 17.561], [3.761, 8.013, 20.535], [6.276, 1.015, 20.735], [5.16, 2.762, 21.026], [10.28, 2.639, 18.792], [3.59, 8.18, 18.526], [4.638, 8.032, 16.773], [6.618, 9.76, 22.541], [10.16, 9.767, 18.939], [6.287, 8.013, 20.723], [7.2, 7.968, 16.955], [7.755, 1.014, 22.118], [2.476, 2.86, 18.325], [5.172, 9.763, 21.019], [0.887, 9.739, 17.239], [3.798, 2.764, 22.507], [0.565, 6.474, 17.063], [8.999, 4.502, 20.53], [6.194, 6.255, 17.224], [1.365, 6.265, 22.543], [10.674, 6.237, 15.094], [3.806, 9.764, 22.491], [4.793, 6.286, 18.864], [1.028, 1.016, 20.736], [3.747, 1.025, 20.54], [1.376, 6.73, 13.569], [1.814, 7.858, 17.816], [2.504, 4.508, 22.125], [9.049, 2.763, 22.498], [9.836, 0.685, 16.703], [1.039, 8.012, 20.726], [4.625, 4.877, 16.603], [9.012, 8.013, 20.525], [8.705, 4.486, 18.373], [8.678, 8.08, 18.478], [7.148, 0.54, 15.923], [1.364, 9.758, 22.542], [10.062, 6.356, 18.871], [4.919, 2.654, 18.852], [7.779, 2.759, 18.19], [5.698, 0.423, 14.268], [2.287, 3.801, 15.68], [1.91, 1.006, 16.829], [8.872, 1.307, 14.714], [7.725, 10.386, 13.434], [7.71, 2.897, 14.04], [9.714, 1.631, 12.971], [3.531, 0.099, 14.02], [6.199, 9.736, 17.131], [9.043, 4.654, 14.847]]}, "run_times": ["melt and quench of 2 cells with the learned potential PET-MAD, 64 runs (155 atoms): 2,494 to 3,785 s each on 4 vCPUs (AMD EPYC, Intel Xeon).", "r²SCAN relaxation in VASP, 128 runs (155 atoms): 905 to 5,719 s each on 16 vCPUs (AMD EPYC, Intel Xeon).", "HSE06 single point in VASP, 4 runs (155 atoms): 1,157 to 1,692 s each on 16 vCPUs (AMD EPYC, Intel Xeon)."]}